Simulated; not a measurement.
{"material": "P4/mmm CoPt(001) on P6₃/mmc Zr(0001)", "family": "joints between two conductors", "design": {"substrate": "Zr", "film": "CoPt", "fit": 1}, "method": "Our DFT code. r²SCAN+rVV10 with PAW at 480 eV and a dipole correction, on two stoichiometric slabs that meet at one interface, in vacuum. Each slab is about 12 Å thick. The learned potential PET-MAD, with D3, thins the strained film, relaxes each slab's far face, and searches the placings of a few stored endings. It moves a magnetic metal, and some other magnets, only as a whole, and those thin as a usual metal does. For up to three pairs of endings, DFT then relaxes up to 6 Å on each side of the interface, with the rest of the film rigid, and the same atoms of each slab alone. The values are those of the pair with the highest work of separation less the cost of its two cuts, which is the potential's less what the bare slabs gain in DFT. The crystals were relaxed once beforehand in VASP's r²SCAN+rVV10, and PET-MAD ranked their faces.", "check_against_measurements": {"summary": "The works were compared with published values for 30 pairs. The 6 pairs of solid elements, whose values rest on estimated surface energies, were 0.27 J/m² off (root mean square), but the 24 of a metal on a carbide, nitride or boride, mostly measured as liquid drops and then raised by 28% (the median by which the solid metals' calculated surface energies exceed their liquids' measured surface tensions), were 1.3 J/m² too high on average, and their differences hardly beat predicting none (1.15 against 1.26 J/m²). The work functions of 41 faces, nearly all of elements, were 0.31 eV off, and 0.11 eV too low on average. Works between other compounds, and the distance, are unchecked. About a fifth of the library was added after this comparison: most of its magnets, ordered alloys and semimetals, every crystal of over 24 atoms, and those with Pr, Nd or a noble gas.", "properties": {"work of separation": {"bar": "missed, with an error in a change of 1.18 J/m², against a bar of 0.45 and 1.44 for predicting no change", "least_change_taken_as_resolved": "1.45 J/m²"}, "contact potential": {"bar": "missed, with an error in a change of 0.41 eV, against a bar of 0.30 and 0.82 for predicting no change", "least_change_taken_as_resolved": "0.45 eV"}}}, "no_result": "The electrons did not reach self-consistency.", "run_times": ["structure search with the learned potential PET-MAD and D3 (73 atoms): 99 s on 16 vCPUs (AMD EPYC).", "a step, with no result: 5,780 s on 16 vCPUs (Intel Xeon).", "r²SCAN+rVV10 relaxation of a slab in our DFT code, 3 runs (25 to 48 atoms): 23 to 307 s each on 16 vCPUs (AMD EPYC, Intel Xeon).", "r²SCAN+rVV10 single point of a slab in our DFT code, 3 runs (25 to 48 atoms): 11 to 1,380 s each on 16 vCPUs (AMD EPYC, Intel Xeon).", "r²SCAN+rVV10 relaxation of a slab in our DFT code (73 atoms): 11,063 s on 16 vCPUs (Intel Xeon)."]}